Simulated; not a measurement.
{"formula": "La2Au5Zn5", "space_group": "Pmmm", "property": "relaxed structure and formation energy", "method": {"name": "r²SCAN", "program": "our DFT code", "known_error": "On alloys and other crystals with few anions or none in our tests, it missed measured formation enthalpies by 0.05 eV per atom and volumes by 1.5% on average. Its competing phases and elements may have used any of our builds. Put on one zero, their energies agreed within 0.13 meV per atom in nine of ten, but about one magnetic run in fifty ended in another state."}, "notes": ["A learned potential took the relaxation's first steps, and DFT finished it. No distortion of lower symmetry was looked for, except any that an order of spins or orbitals brings, so the crystal may be unstable against one.", "The values with spin–orbit coupling rest on a further run, with no atom moved. All the others leave it out. In our tests on six compounds, our DFT code and VASP differed by 0.01 eV per atom on average in the coupling's effect on the formation energy.", "The hull is built from a list of measured and predicted phases of these elements, in the same method. Most of those were relaxed by a learned potential and then loosely by DFT, which in a few left the potential's cell as it was.", "In our tests the cohesive energies of 22 transition metals missed by 0.4 eV per atom on average, and a compound carries its elements' errors in proportion.", "The states at the Fermi level are averaged over about 0.1 eV.", "A label such as La1 counts that element's sites, in the structure's order.", "The formation energy is relative to double hcp La, fcc Au and hcp Zn.", "Our list of phases has no other structure of this formula, so none was compared."], "values": {"formation_energy_eV_per_atom": -0.553, "energy_above_hull_meV_per_atom": 30, "cohesive_energy_eV_per_atom": 3.25, "band_gap_eV": 0.0, "states_at_fermi_level_per_eV_per_atom": 0.54, "unenhanced_sommerfeld_coefficient_mJ_per_K2_per_mol_of_atoms": 1.27, "density_g_per_cm3": 11.3, "volume_Å3_per_atom": 19.46, "magnetic_order": "none", "formation_energy_with_spin_orbit_eV_per_atom": -0.566, "band_gap_with_spin_orbit_eV": 0.0, "states_at_fermi_level_with_spin_orbit_per_eV_per_atom": 0.56, "dimensions_of_bonding": 3, "is_polar": false, "nearest_neighbours_Å": {"Zn–Zn": 2.69, "Au–Zn": 2.7, "La–Au": 3.08}, "neighbours": {"La1": "6 Au (2 at 3.08 and 4 at 3.15 Å) and 12 Zn (4 at 3.51 and 8 at 3.56 Å)", "La2": "10 Au (6 at 3.23 and 4 at 3.51 Å) and 8 Zn at 3.56 Å", "Au1": "4 Zn at 2.78 Å, 4 Au at 2.84 Å and 4 La at 3.51 Å [distorted icosahedron]", "Au2": "4 Zn at 2.70 Å, 4 Au (2 at 2.84 and 2 at 3.08 Å) and 3 La (1 at 3.08 and 2 at 3.23 Å)", "Au3": "6 Zn (4 at 2.72 and 2 at 2.75 Å), 3 Au (2 at 3.08 and 1 at 3.23 Å) and 3 La (2 at 3.15 and 1 at 3.23 Å)", "Zn1": "4 Au at 2.75 Å, 4 Zn at 2.76 Å and 4 La at 3.51 Å [icosahedron]", "Zn2": "3 Zn (1 at 2.69, 1 at 2.72 and 1 at 2.76 Å), 5 Au (2 at 2.70, 2 at 2.72 and 1 at 2.78 Å) and 4 La at 3.56 Å [icosahedron]"}, "lowest_mixture_of_other_formulas": [{"formula": "La2Au6Zn3", "space_group": "R-3c", "share_of_atoms": 0.458, "formation_energy_eV_per_atom": -0.661, "structure_is_by_analogy": true}, {"formula": "LaAu2Zn2", "space_group": "I4/mmm", "share_of_atoms": 0.327, "formation_energy_eV_per_atom": -0.622, "structure_is_from": "OQMD"}, {"formula": "LaAu2Zn9", "space_group": "I4_1/amd", "share_of_atoms": 0.214, "formation_energy_eV_per_atom": -0.356, "structure_is_from": "Alexandria"}], "energy_above_that_mixture_meV_per_atom": 30}, "structure": {"cell": {"a": 4.459, "b": 5.412, "c": 9.679}, "sites": [["La", "1a", 0, 0, 0], ["La", "1g", 0, 0.5, 0.5], ["Au", "1d", 0.5, 0, 0.5], ["Au", "2q", 0, 0, 0.3186], ["Au", "2r", 0, 0.5, 0.1666], ["Zn", "1f", 0.5, 0.5, 0], ["Zn", "4v", 0.5, 0.2517, 0.2493]], "relaxed_in": "r²SCAN", "before_relaxation": {"source": "a calculated one from the Alexandria database", "space_group": "Pmmm", "cell": {"a": 4.52, "b": 5.437, "c": 9.773}, "sites": [["La", "1a", 0, 0, 0], ["La", "1g", 0, 0.5, 0.5], ["Au", "1d", 0.5, 0, 0.5], ["Au", "2q", 0, 0, 0.3195], ["Au", "2r", 0, 0.5, 0.1666], ["Zn", "1f", 0.5, 0.5, 0], ["Zn", "4v", 0.5, 0.2506, 0.2485]]}}, "notes_on_the_results": {"notes": ["The relaxed crystal is itself among the listed phases, one from Alexandria.", "No lower state came from starting with parallel or opposed spins."]}, "run_times": {"relaxation_and_ground_state": ["The learned potential PET-MAD, first guess at the structure, which DFT may not use (12 atoms): 11 s on 4 vCPUs (Intel Xeon).", "Our DFT code, r²SCAN single point, 6 runs (12 atoms): from 15 s (144 k-points, light settings) to 32 s (144 k-points, spin-polarised, light settings) on 4 vCPUs (AMD EPYC), summing to 2.6 min.", "Our DFT code, r²SCAN single point, 5 runs: from 13 s (12 atoms, 392 k-points) to 41 s (24 atoms, 72 k-points, spin-polarised, light settings) on 16 vCPUs (AMD EPYC), summing to 2.0 min.", "Our DFT code, r²SCAN relaxation, 2 runs (12 atoms): 15 s (168 k-points, 5 steps) and 18 s (392 k-points, 4 steps) on 16 vCPUs (AMD EPYC).", "Our DFT code, r²SCAN single point with band energies (12 atoms, 180 k-points, bands at 192 k-points): 17 s on 16 vCPUs (AMD EPYC).", "Our DFT code, r²SCAN single point with density of states (12 atoms, 96 k-points, 768-point k-mesh for the density of states): 15 s on 16 vCPUs (AMD EPYC).", "Our DFT code, r²SCAN+SOC single point with density of states (12 atoms, 96 k-points, 768-point k-mesh for the density of states): 42 s on 16 vCPUs (AMD EPYC).", "Together these used 72 vCPU-minutes."]}}